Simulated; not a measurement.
{"formula": "In4As3P", "space_group": "P-43m", "property": "point defect", "of": {"defect": "O on As's site"}, "method": {"name": "HSE06 supercell at one k-point, with the atoms relaxed from where r²SCAN+rVV10 left them after a search in PBEsol, and corrected for its size, with r²SCAN+rVV10's changes of energy in a larger supercell of 96 atoms", "program": "VASP 6.6.1, with our DFT code for the band gap and the permittivities, and pydefect 0.10.1 for the correction", "known_error": "Twenty donors' levels were 0.13 eV from measured ones on average, but the eight deeper than 0.1 eV were 0.3 off and the worst 1.2; those tests had no larger supercell and no relaxation in the hybrid."}, "notes": ["A shallow level's depth isn't the hybrid's own, since the model takes its mass and permittivity from the study in r²SCAN."], "caution": "Some of these results are doubtful; see the notes after them.", "structure": {"cell": {"a": 6.032}, "sites": [["In", "4e", 0.246, 0.246, 0.246], ["As", "3c", 0, 0.5, 0.5], ["P", "1a", 0, 0, 0]], "relaxed_in": "r²SCAN+rVV10", "starting_structure": "an ordered model of a disordered alloy, made by putting other elements into a structure from the Materials Project or the Crystallography Open Database and relaxing it with the learned potential PET-OMat"}, "values": {"host_band_gap_eV": 0.65, "stable_charges": [1, 0], "transition_levels": [{"charges": "+1/0", "above_valence_band_eV": 0.65, "below_conduction_band_eV": 0.0, "kind": "shallow donor"}]}, "ground_state": {"method": "r²SCAN+rVV10", "program": "our DFT code", "energy_above_hull_meV_per_atom": 3, "magnetic_order": "none"}, "notes_on_the_results": {"notes": ["Charges from +1 to −1 were calculated, in a supercell of 48 atoms whose images lie 10.4 Å apart. There, at one mean-value k-point, away from Γ, VASP relaxed ten defect structures with PBEsol, and then, with r²SCAN+rVV10, the best at each charge that the defect held. A relaxation stops, often at its first step in the second functional, once it is predicted to gain under 4 meV more in the first or 8 meV in the second, and that gain is counted. One that runs out of steps may have up to 50 meV left. The size correction (after Kumagai and Oba) uses a static permittivity of 13.9, from our DFT code's perturbation theory with r²SCAN. That functional gives this crystal a direct gap of only 0.37 eV, so the permittivity is a rough one, from a coarse k-mesh that avoids the points of high symmetry.", "VASP then relaxed the perfect cell and three of the defect's structures in HSE06, on the same lattice but without dispersion forces. The perfect cell's atoms hardly moved. The valence-band top is the perfect cell's highest level, moved by r²SCAN's step from its k-point to the true top, and the gap of 0.7 eV is HSE06's by our DFT code.", "With r²SCAN+rVV10, VASP also relaxed the states that are stable or nearly so in a larger supercell, of 96 atoms whose images lie 14.8 Å apart, and corrected them likewise. That changed their energies by 0.00 eV at +1 and −0.13 eV at 0. HSE06 wasn't run in that cell, and its energies at those charges are given the same changes.", "As the Fermi level rises through the gap, the defect's charge goes from +1 to 0. (+1/0) is shallow: no deeper state of its electron was found, and a hydrogen-like model with a calculated band mass of 0.056 free-electron masses binds it by under 0.01 eV. No negative state was found to be stable in the gap (though the crossing (+1/−1) lies only 0.40 eV inside the conduction band).", "Counting from the valence-band top, the study from r²SCAN+rVV10's energies, in the same gap, has (+1/0) shallow, under 0.01 eV from the conduction-band bottom by a hydrogen-like model.", "At a charge of +1, it has 4 In at 2.35 Å, where As had 4 In at 2.63 Å.", "The defect's own relaxation in HSE06 gained 0.01 eV at +1, 0.01 eV at 0 and 0.06 eV at −1.", "With so narrow a gap in r²SCAN the bands are far from parabolic, so the band mass is rough, and so is a shallow level's depth. Only the nearest neighbours are listed, so longer bonds may be left out.", "Another form of this crystal is 1 meV per atom lower, so this one may be unstable to a distortion that this supercell can't hold.", "The remaining notes are on the crystal's structure and ground state.", "In r²SCAN+rVV10, a gap as narrow as this crystal's is often half the real one, or less."]}, "run_times": {"this_property": ["Our DFT code, r²SCAN single point, 2 runs (8 atoms): 6 s (54 k-points) and 9 s (256 k-points) on 4 vCPUs (AMD EPYC).", "Our DFT code, r²SCAN single point with band energies, 4 runs (8 atoms, 5×5×5 k-mesh): from 6 s (bands at 2 k-points) to 11 s (bands at 4 k-points) on 4 vCPUs (AMD EPYC), summing to 37 s.", "Our DFT code, HSE06 single point with band energies (8 atoms, 5×5×5 k-mesh, bands at 2 k-points): 53 s on 16 vCPUs (AMD EPYC).", "Our DFT code, r²SCAN DFPT permittivity and Born charges with their ground state (8 atoms, 54 k-points): 2.2 min on 4 vCPUs (AMD EPYC).", "Our DFT code, r²SCAN DFPT Γ-point phonons with their ground state (8 atoms, 54 k-points): 11 min on 4 vCPUs (AMD EPYC).", "pydefect, finite-size charge corrections, 12 runs: 1 to 2 s each on 4 vCPUs, summing to 22 s.", "Its runs, timed or not, include those on the perfect crystal, and the semilocal search for the defect's structures."]}}